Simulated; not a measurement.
{"material": "ZrO2, as a (011) film at -3% biaxial strain", "wanted": "its permittivity, stiffness and piezoelectric constants", "series": ["ZrO2, in a cell of 32 formula units, as a film at -3% strain: the film's plane changes", "Fluorite oxides, in a cell of 32 formula units, as a (011) film at -3% strain: the host changes", "ZrO2, in a cell of 32 formula units, as a (011) film: the strain changes"], "method": "Plane-wave PAW DFT in our DFT code, at 0 K, in a neutral periodic cell of 32 formula units, Zr32O64, with a smooth cutoff centred at 570 eV (510 in HSE06). Structures were searched with the learned potential PET-MAD, and relaxed on the forces of r²SCAN+rVV10. The film is a bulk cell with no surfaces, whose plane is held at this strain from the same composition's stress-free polar phase (positive is tensile). It can stretch and shear out of that plane. The other phases are clamped to that plane, each in the lowest of the orientations that fit it best. One that wasn't found may last in an orientation that fits less well. Values in r²SCAN, PBEsol and LDA are each relaxed again in that functional, on its own lattice. Gaps are between the last filled and the first empty level on four k-points that include Γ, after a search for lower electronic states, and HSE06's are on the r²SCAN+rVV10 structures. Optical permittivities and Born charges are by perturbation theory, on k-points that our DFT code refines. The ions' harmonic response, the stiffness and the Berry phases are by finite differences on the k-point (¼, ¼, ¼).", "definitions": "Permittivities are relative and at fixed strain, stiffnesses are at fixed field, and piezoelectric constants are the proper ones. All are those of one domain, with no part from moving walls, hopping defects or a change of phase. Axes 1, 2 and 3 are x, y and z, which lie along or near each cell's a, b and c. In the polar phase a is the long axis, and c points along the polarisation as counted from the fluorite structure. The tetragonal phase has a cell like the fluorite's, and its fourfold axis is that of its largest shift, which is usually a. d33f is along the normal of the film, with the plane across it clamped. A mean is a third of the trace. Stiffnesses are the slopes of the stress in the strained state, and C13 is that of σ3. The effective polar frequency is that at which one vibration with all the Born charges' strength would give the ions' part of the permittivity. The shifts are means along axis 3, for a field or a strain along it, and linearity is tested only there. Coordinations are Hoppe's effective ones.", "known_errors": ["Mean errors of r²SCAN+rVV10 against measurements at room temperature, with marks that were set beforehand: monoclinic and polar fluorites' static permittivity, 17% on 4 values (mark 25%); bulk yttria-stabilised zirconia's static permittivity, 21% on 4 values (mark 20%) and 44% on 1 change with doping, which misses; doped tetragonal and cubic films' static permittivity, 41% on 6 values (mark 25%), which misses; yttria-stabilised zirconia's optical permittivity, 9% on 1 value (mark 10%).", "For HfO2 and its alloys alone, the sizes were off by these amounts: static permittivity −31 to +145% (8 values).", "For ZrO2 and its alloys alone, the sizes were off by these amounts: static permittivity −11 to +27% (6 values); optical permittivity +9% (1 value).", "Laboratories differ by up to about half on these permittivities. Stiffnesses, piezoelectric constants, strained films and uncompensated vacancies weren't checked against measurements.", "Against denser k-meshes, in one or two doped cells, the semilocal permittivities, stiffnesses and e33 moved by 0.2% at most, and the shears' e by under 2%, but the one k-point splits tetragonal HfO2's two equal principal values by up to 6%.", "In 16 polar cells VASP, along our DFT code's patterns of shifts, differed on average by 2.9% in the ions' part of ε33, 3.7% in e33 and 0.6% in C33.", "In 3 doped hafnias, the standard deviation between two or three quasi-random arrangements was 0 to 2% in the monoclinic phase's mean static permittivity, 1 to 5% in the polar one's, 18 to 39% in the tetragonal one's and 7 to 43% in e33.", "In 5 doped zirconias, the standard deviation between two or three quasi-random arrangements was 0 to 1% in the monoclinic phase's mean static permittivity, 1 to 10% in the polar one's, 2 to 7% in the tetragonal one's and 3 to 32% in e33."], "phases": {"polar orthorhombic (Pca2₁)": {"mean_static_permittivity": {"r²SCAN+rVV10": 24.2, "r²SCAN": 24.9, "PBEsol": 25.6, "LDA": 24.3}, "static_permittivity_normal_to_the_film": {"r²SCAN+rVV10": 26.0, "r²SCAN": 26.7, "PBEsol": 27.2, "LDA": 25.6}, "static_permittivity_11_22_33": {"r²SCAN+rVV10": [19.7, 25.4, 27.6], "r²SCAN": [20.1, 26.5, 28.0], "PBEsol": [20.8, 27.5, 28.3], "LDA": [19.7, 25.8, 27.5]}, "mean_optical_permittivity": {"r²SCAN+rVV10": 5.08, "r²SCAN": 5.06, "PBEsol": 5.54, "LDA": 5.52}, "e33_C_per_m2": {"r²SCAN+rVV10": -2.23, "r²SCAN": -1.83, "PBEsol": -2.06, "LDA": -2.57}, "e31_C_per_m2": {"r²SCAN+rVV10": -0.85, "r²SCAN": -0.87, "PBEsol": -0.7, "LDA": -0.58}, "e32_C_per_m2": {"r²SCAN+rVV10": -1.75, "r²SCAN": -1.66, "PBEsol": -1.61, "LDA": -1.65}, "e15_C_per_m2": {"r²SCAN+rVV10": 0.01, "r²SCAN": 0.01, "PBEsol": 0.01, "LDA": 0.05}, "e24_C_per_m2": {"r²SCAN+rVV10": 0.96, "r²SCAN": 1.02, "PBEsol": 1.05, "LDA": 1.08}, "d33f_pm_per_V": {"r²SCAN+rVV10": -1.57, "r²SCAN": -0.96, "PBEsol": -1.18, "LDA": -2.05}, "C11_C22_C33_GPa": {"r²SCAN+rVV10": [453, 434, 384], "r²SCAN": [444, 435, 398], "PBEsol": [437, 421, 376], "LDA": [463, 441, 378]}, "C23_C13_C12_GPa": {"r²SCAN+rVV10": [144, 145, 194], "r²SCAN": [146, 143, 186], "PBEsol": [144, 146, 190], "LDA": [151, 160, 207]}, "C44_C55_C66_GPa": {"r²SCAN+rVV10": [85, 102, 143], "r²SCAN": [82, 97, 138], "PBEsol": [77, 94, 135], "LDA": [81, 101, 144]}, "gap_eV": {"r²SCAN+rVV10": 4.44, "r²SCAN": 4.42, "PBEsol": 3.88, "LDA": 3.91, "HSE06": 5.56}, "lattice_constants_A": {"r²SCAN+rVV10": [5.113, 5.075, 5.071], "r²SCAN": [5.127, 5.085, 5.086], "PBEsol": [5.099, 5.067, 5.063], "LDA": [5.057, 5.034, 5.024]}, "what_explains_them_in_r²SCAN+rVV10": {"angles_deg": [86.6, 90.0, 90.0], "volume_per_cation_site_A3": 32.84, "density_g_per_cm3": 6.231, "by_element": {"Zr": {"coordination": 6.8, "bond_A": 2.127, "bader_charge_e": 2.69, "mean_born_charge_e": 5.38, "shift_against_O_pm_per_MV_per_cm": 0.92, "shift_against_O_pm_per_percent_of_strain": -1.51}, "O": {"coordination": 3.4, "bond_A": 2.126, "bader_charge_e": -1.34, "mean_born_charge_e": -2.69}}, "mean_stress_in_the_plane_GPa": -11.8, "anions'_mean_polar_shift_A": 0.305, "effective_polar_frequency_per_cm": 318, "ions'_part_of_the_permittivity_33": {"linear": 22.6, "between fields of ±1 MV/cm": 22.7}, "with_the_ions_clamped": {"e33_C_per_m2": 0.68, "C33_GPa": 456}, "ions'_part_of_e33_C_per_m2": {"linear": -2.91, "between strains of ±0.5%": -2.92}}}, "tetragonal (P4₂/nmc)": {"orientation": "It has its fourfold axis at about 45° to the film's normal.", "mean_static_permittivity": {"r²SCAN+rVV10": 33.4, "PBEsol": 35.5, "LDA": 34.0}, "static_permittivity_normal_to_the_film": {"r²SCAN+rVV10": 36.0, "PBEsol": 38.5, "LDA": 36.5}, "static_permittivity's_principal_values": {"r²SCAN+rVV10": [17.3, 36.8, 46.1], "PBEsol": [18.4, 38.9, 49.3], "LDA": [19.5, 38.0, 44.5]}, "mean_optical_permittivity": {"r²SCAN+rVV10": 5.06, "PBEsol": 5.53, "LDA": 5.58}, "gap_eV": {"r²SCAN+rVV10": 4.55, "PBEsol": 3.97, "LDA": 3.93, "HSE06": 5.67}, "lattice_constants_A": {"r²SCAN+rVV10": [5.113, 5.07, 5.198], "PBEsol": [5.099, 5.059, 5.181], "LDA": [5.057, 5.01, 5.09]}, "share_of_Hf_and_Zr_with_eight_bonds_of_those_that_vacancies_allow": {"r²SCAN+rVV10": 1.0, "PBEsol": 1.0, "LDA": 1.0}, "no_value": {"r²SCAN": "It distorted past our own limits for counting it as that phase. It ended 0.32 Å rms from the pure tetragonal phase, with 0 atoms over 0.7 Å from its sites, and 39% of the way to the monoclinic phase."}, "what_explains_them_in_r²SCAN+rVV10": {"angles_deg": [85.3, 90.1, 90.1], "volume_per_cation_site_A3": 33.57, "density_g_per_cm3": 6.095, "by_element": {"Zr": {"coordination": 6.5, "bond_A": 2.14, "bader_charge_e": 2.69, "mean_born_charge_e": 5.4, "shift_against_O_pm_per_MV_per_cm": 0.52}, "O": {"coordination": 3.2, "bond_A": 2.14, "bader_charge_e": -1.35, "mean_born_charge_e": -2.7}}, "mean_stress_in_the_plane_GPa": -2.7, "anions'_mean_tetragonal_shift_along_a_b_c_A": [0.0, 0.0, 0.28], "effective_polar_frequency_per_cm": 258, "ions'_part_of_the_permittivity_33": {"linear": 13.2, "between fields of ±1 MV/cm": 13.2}}}, "monoclinic (P2₁/c)": {"orientation": "It has its long axis (when stress-free) at about 45° to the film's normal, its twofold axis in the film's plane and the normal within its acute angle.", "mean_static_permittivity": {"r²SCAN+rVV10": 20.6, "r²SCAN": 21.2, "PBEsol": 21.5, "LDA": 20.3}, "static_permittivity_normal_to_the_film": {"r²SCAN+rVV10": 19.2, "r²SCAN": 19.5, "PBEsol": 20.2, "LDA": 19.2}, "static_permittivity's_principal_values": {"r²SCAN+rVV10": [16.7, 20.7, 24.4], "r²SCAN": [17.1, 21.3, 25.1], "PBEsol": [17.6, 21.5, 25.5], "LDA": [16.8, 20.2, 23.9]}, "mean_optical_permittivity": {"r²SCAN+rVV10": 4.85, "r²SCAN": 4.84, "PBEsol": 5.28, "LDA": 5.26}, "gap_eV": {"r²SCAN+rVV10": 4.47, "r²SCAN": 4.46, "PBEsol": 3.89, "LDA": 3.91, "HSE06": 5.55}, "lattice_constants_A": {"r²SCAN+rVV10": [5.113, 5.403, 5.175], "r²SCAN": [5.127, 5.416, 5.185], "PBEsol": [5.099, 5.392, 5.168], "LDA": [5.057, 5.35, 5.136]}, "what_explains_them_in_r²SCAN+rVV10": {"angles_deg": [82.2, 90.0, 90.0], "volume_per_cation_site_A3": 35.41, "density_g_per_cm3": 5.779, "by_element": {"Zr": {"coordination": 6.5, "bond_A": 2.138, "bader_charge_e": 2.69, "mean_born_charge_e": 5.32, "shift_against_O_pm_per_MV_per_cm": 0.74}, "O": {"coordination": 3.4, "bond_A": 2.141, "bader_charge_e": -1.34, "mean_born_charge_e": -2.66}}, "mean_stress_in_the_plane_GPa": 1.0, "effective_polar_frequency_per_cm": 339, "ions'_part_of_the_permittivity_33": {"linear": 19.1, "between fields of ±1 MV/cm": 19.2}}}}, "changes": {"from": "ZrO2, as a (011) film at 0% biaxial strain", "the polar phase's static permittivity normal to the film": {"r²SCAN+rVV10": -0.8, "r²SCAN": -1.1, "PBEsol": -1.0, "LDA": -0.6, "methods_agree_on_the_sign": "yes"}, "the polar phase's e33, in C/m²": {"r²SCAN+rVV10": -0.57, "r²SCAN": -0.34, "PBEsol": -0.49, "LDA": -0.79, "methods_agree_on_the_sign": "yes"}, "the polar phase's d33 with its plane clamped, in pm/V": {"r²SCAN+rVV10": 0.58, "r²SCAN": 0.99, "PBEsol": 0.72, "LDA": -0.08, "methods_agree_on_the_sign": "no"}, "the monoclinic phase's static permittivity normal to the film, with its long axis (when stress-free) at about 45° to the film's normal, its twofold axis in the film's plane and the normal within its acute angle": {"r²SCAN+rVV10": -2.1, "r²SCAN": -2.4, "PBEsol": -2.0, "LDA": -1.5, "methods_agree_on_the_sign": "yes"}}, "r²SCAN+rVV10_structure_of_the_polar_phase": {"cell_A": [[10.225, 0.0, 0.0], [0.0, 10.147, 0.276], [0.0, 0.329, 10.137]], "fractional_positions": {"Zr": "0.9863 0.9915 0.9981; 0.9863 0.9915 0.4981; 0.0157 0.7585 0.7519; 0.0157 0.7585 0.2519; 0.9863 0.4915 0.9981; 0.9863 0.4915 0.4981; 0.0157 0.2585 0.7519; 0.0157 0.2585 0.2519; 0.7637 0.9915 0.7481; 0.7637 0.9915 0.2481; 0.7342 0.7585 0.0020; 0.7342 0.7585 0.5020; 0.7637 0.4915 0.7481; 0.7637 0.4915 0.2481; 0.7342 0.2585 0.0019; 0.7342 0.2585 0.5020; 0.4863 0.9915 0.9981; 0.4863 0.9915 0.4981; 0.5157 0.7585 0.7519; 0.5157 0.7585 0.2519; 0.4863 0.4915 0.9981; 0.4863 0.4915 0.4981; 0.5157 0.2585 0.7519; 0.5157 0.2585 0.2519; 0.2637 0.9915 0.7481; 0.2637 0.9915 0.2481; 0.2342 0.7585 0.0020; 0.2342 0.7585 0.5020; 0.2637 0.4915 0.7481; 0.2637 0.4915 0.2481; 0.2342 0.2585 0.0019; 0.2342 0.2585 0.5020", "O": "0.8694 0.8524 0.8733; 0.8806 0.8524 0.6233; 0.8694 0.8524 0.3733; 0.8806 0.8524 0.1233; 0.9342 0.5852 0.8143; 0.8159 0.5853 0.5642; 0.9342 0.5852 0.3143; 0.8159 0.5853 0.0642; 0.8694 0.3524 0.8733; 0.8806 0.3524 0.6233; 0.8694 0.3524 0.3733; 0.8806 0.3524 0.1233; 0.9342 0.0852 0.8143; 0.8159 0.0853 0.5642; 0.9342 0.0852 0.3143; 0.8159 0.0853 0.0642; 0.6178 0.8926 0.8731; 0.6322 0.8926 0.6231; 0.6178 0.8926 0.3731; 0.6322 0.8926 0.1231; 0.6861 0.6590 0.8192; 0.5639 0.6590 0.5693; 0.6861 0.6590 0.3192; 0.5639 0.6590 0.0693; 0.6178 0.3926 0.8731; 0.6322 0.3926 0.6231; 0.6178 0.3926 0.3731; 0.6322 0.3926 0.1231; 0.6861 0.1590 0.8192; 0.5639 0.1590 0.5693; 0.6861 0.1590 0.3192; 0.5639 0.1590 0.0693; 0.3694 0.8524 0.8733; 0.3806 0.8524 0.6233; 0.3694 0.8524 0.3733; 0.3806 0.8524 0.1233; 0.4342 0.5852 0.8143; 0.3159 0.5853 0.5642; 0.4342 0.5852 0.3143; 0.3159 0.5853 0.0642; 0.3694 0.3524 0.8733; 0.3806 0.3524 0.6233; 0.3694 0.3524 0.3733; 0.3806 0.3524 0.1233; 0.4342 0.0852 0.8143; 0.3159 0.0853 0.5642; 0.4342 0.0852 0.3143; 0.3159 0.0853 0.0642; 0.1178 0.8926 0.8731; 0.1322 0.8926 0.6231; 0.1178 0.8926 0.3731; 0.1322 0.8925 0.1231; 0.1861 0.6590 0.8192; 0.0639 0.6590 0.5693; 0.1861 0.6590 0.3192; 0.0639 0.6590 0.0693; 0.1178 0.3926 0.8731; 0.1322 0.3926 0.6231; 0.1178 0.3926 0.3731; 0.1322 0.3926 0.1231; 0.1861 0.1590 0.8192; 0.0639 0.1590 0.5693; 0.1861 0.1590 0.3192; 0.0639 0.1590 0.0693"}}, "run_times": ["one phase's search with PET-MAD, and its r²SCAN+rVV10 relaxations in our DFT code, 3 runs (96 atoms): 53 to 91 s each on 4 vCPUs (AMD EPYC).", "one phase's r²SCAN+rVV10 relaxations in our DFT code as a clamped film, with starts and steps from PET-MAD, 3 runs (96 atoms): 61 to 169 s each on 8 vCPUs (AMD EPYC, Intel Xeon).", "r²SCAN+rVV10 relaxations and responses to fields and strains, for 3 phases, in our DFT code (96 atoms): 1,828 s on 16 vCPUs (AMD EPYC).", "the phases relaxed again in r²SCAN, in our DFT code, with steps from PET-MAD (96 atoms): 558 s on 8 vCPUs (Intel Xeon).", "r²SCAN relaxations and responses to fields and strains, for 2 phases, in our DFT code (96 atoms): 1,451 s on 16 vCPUs (Intel Xeon).", "the phases relaxed again in PBEsol, in our DFT code, with steps from PET-MAD (96 atoms): 168 s on 8 vCPUs (Intel Xeon).", "PBEsol relaxations and responses to fields and strains, for 3 phases, in our DFT code (96 atoms): 913 s on 16 vCPUs (AMD EPYC).", "the phases relaxed again in LDA, in our DFT code, with steps from PET-MAD (96 atoms): 215 s on 8 vCPUs (Intel Xeon).", "LDA relaxations and responses to fields and strains, for 3 phases, in our DFT code (96 atoms): 2,358 s on 16 vCPUs (Intel Xeon).", "HSE06 single points in our DFT code, with a search for lower electronic states (96 atoms): 500 s on 16 vCPUs (AMD EPYC)."]}